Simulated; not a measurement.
{"material": "amorphous Hf₈₅Zr₁₅ oxide", "nominal_atomic_percent": {"Hf": 28.33, "O": 66.67, "Zr": 5.0}, "how_its_cells_were_made": "The learned potential PET-MAD-S 1.6 cooled 6 melts of about 99 atoms (starting temperature 4200 to 4400 K) at 93 to 97 K/ps, with its pressure corrected to DFT's, to 45% of their starting temperature, and then to 300 K in a few ps. VASP, in r²SCAN+rVV10 without spin, then relaxed each glass's atoms and volume at 0 K. Springs kept the hot anions from pairing. So fast a quench leaves more disorder than a real glass has, and the composition may really crystallise or unmix.", "cell": "Number 4 of 6. One cell's values scatter about the glass's.", "atoms_in_the_cell": {"Hf": 28, "O": 66, "Zr": 5}, "structure": {"method": "A learned potential's quench, last relaxed in r²SCAN+rVV10 by our DFT code.", "cubic_cell_side_angstrom": 10.623, "positions_angstrom": {"Hf": [[3.98, 3.32, 0.42], [5.05, 0.94, 2.21], [6.76, 1.98, 7.73], [5.62, 8.69, 3.64], [7.73, 7.54, 6.04], [3.24, 5.65, 8.78], [5.42, 10.53, 9.81], [2.35, 2.87, 3.14], [2.13, 8.74, 8.77], [5.54, 4.45, 5.84], [10.44, 2.33, 8.35], [9.13, 4.61, 5.5], [4.89, 7.09, 0.43], [10.33, 5.65, 8.32], [0.26, 7.67, 0.81], [2.25, 3.98, 6.15], [10.46, 1.54, 4.68], [3.66, 7.69, 5.8], [0.58, 8.7, 5.7], [8.85, 10.1, 7.61], [7.91, 7.8, 10.02], [4.44, 5.16, 3.07], [2.43, 9.48, 2.25], [8.97, 9.09, 3.19], [3.06, 1.59, 8.53], [3.09, 0.31, 5.12], [0.0, 3.73, 1.09], [6.91, 4.71, 9.53]], "O": [[6.22, 2.57, 5.74], [9.58, 3.92, 7.34], [1.05, 10.29, 4.51], [10.36, 7.87, 3.95], [5.1, 0.38, 4.24], [3.27, 7.41, 7.72], [1.62, 2.66, 7.49], [6.05, 8.58, 10.19], [6.03, 3.52, 0.29], [1.26, 1.17, 9.52], [3.15, 7.35, 10.12], [8.82, 7.63, 1.5], [8.5, 6.0, 9.24], [0.31, 2.8, 3.01], [5.21, 5.88, 9.32], [8.52, 4.18, 1.32], [7.01, 9.96, 3.05], [6.39, 4.74, 3.47], [2.0, 3.18, 1.11], [1.79, 7.08, 5.24], [1.86, 2.09, 4.99], [0.24, 5.72, 1.52], [4.56, 6.2, 4.82], [3.66, 1.29, 6.68], [10.19, 1.11, 6.66], [9.44, 0.73, 9.07], [5.75, 8.37, 5.69], [2.38, 4.96, 3.18], [6.87, 6.26, 0.52], [1.55, 5.3, 7.63], [3.53, 10.16, 8.95], [6.52, 0.62, 0.7], [0.59, 4.57, 5.16], [3.53, 8.94, 4.08], [7.02, 0.06, 8.67], [3.23, 3.62, 9.24], [4.33, 2.97, 2.43], [0.31, 9.1, 7.71], [3.93, 4.9, 6.99], [10.54, 9.66, 1.89], [4.4, 9.49, 1.7], [0.01, 3.99, 9.7], [9.5, 9.01, 10.13], [2.88, 0.79, 2.9], [7.86, 8.27, 7.95], [9.32, 5.47, 3.66], [3.84, 3.71, 4.75], [7.53, 7.6, 3.88], [9.06, 9.09, 5.69], [6.32, 4.05, 7.74], [7.89, 2.8, 9.32], [4.05, 5.29, 1.04], [7.64, 0.59, 6.4], [9.68, 1.8, 0.84], [0.64, 7.03, 9.54], [1.61, 9.35, 0.17], [6.78, 2.06, 2.69], [5.12, 1.71, 8.76], [2.53, 9.41, 6.43], [4.05, 1.27, 0.36], [7.3, 5.57, 5.86], [1.75, 7.63, 2.28], [5.28, 7.06, 2.45], [8.78, 2.74, 4.86], [9.09, 0.41, 3.81], [9.62, 6.5, 6.55]], "Zr": [[7.22, 1.22, 4.49], [7.72, 5.82, 2.44], [7.68, 2.32, 0.84], [10.54, 0.11, 0.04], [0.75, 6.1, 3.61]]}}, "density": {"method": "The volume that VASP's r²SCAN+rVV10 gave after the learned potential's quench.", "known_error": "It was 4% from the measured density (root mean square) in 45 oxide glasses and dense films.", "g_per_cm3": 9.02}, "thermal_conductivity": {"method": "Calculated by the harmonic theory of Allen and Feldman, in r²SCAN+rVV10 without spin, by our plane-wave PAW DFT code. That relaxed the cell's atoms again at its volume, to 0.003 eV/Å, and found its force constants by perturbation theory, at 500 eV and Γ. They were interpolated to 4×4×4 wavevectors, with the long-ranged forces of the Born charges. A mode's diffusivity sums its couplings to the others by the heat flux, and we gave that sum's delta function a Gaussian's standard deviation of 1.2 meV, which is four spacings of the lower half of the modes. The modes have Bose–Einstein statistics, and the structure is frozen at every temperature. Anharmonicity, the long free paths of sound waves, any electrons' heat and a film's interfaces are left out.", "known_error": "It usually reads low, and it failed its check on films. For about 55 bulk oxide glasses at room temperature, it gave a median 0.8 of the measured value, and 0.65 to 1.1 for eight in ten. About a quarter of those were measured as diffusivities, which we multiplied by our own heat capacities. For 19 oxide and nitride films the median was 0.8 too, but that range was 0.5 to 1.6, and it predicted the changes between one laboratory's films no better than assuming none. In–Zn and In–Ga–Zn oxides read 0.45 to 0.75, and no oxide of Hf or Zr could be checked. Other temperatures are nearly unchecked, and the cold values can be much lower still, as Si₃N₄'s was at 100 K.", "at_300_k_w_per_m_k": 0.905, "along_x_y_and_z_at_300_k_w_per_m_k": [0.9, 0.88, 0.933], "by_temperature_w_per_m_k": {"100 K": 0.433, "150 K": 0.608, "200 K": 0.74, "250 K": 0.836, "300 K": 0.905, "400 K": 0.99, "500 K": 1.04, "600 K": 1.07}}, "dielectric_response": {"method": "Perturbation theory in r²SCAN+rVV10 by our DFT code, on a shifted 2×2×2 mesh, with the ions' part from the harmonic modes at Γ. One soft mode can dominate that part in a cell.", "known_error": "These weren't themselves checked against measurements. In 356 oxide cells both constants were a median 2% above those of a method in VASP, whose static constant erred by about 25% against measured oxides. That one was 1.6 to 1.8 times too high for five of nine films with much La or Zr, and only 0.4 to 0.6 of the four highest measured constants, those of Nb₂O₅, SrTa₂O₆, LaLuO₃ and a bismuth borate.", "electronic_dielectric_constant": 4.55, "static_dielectric_constant": 22.1, "mean_born_charges_e": {"Hf": 5.06, "O": -2.56, "Zr": 5.41}}, "run_times": ["r²SCAN+rVV10 relaxation, perturbation theory with a field and Allen–Feldman sums in our DFT code (99 atoms): 713 s on 16 vCPUs (AMD EPYC)."]}